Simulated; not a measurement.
{"formula": "BaNiGe3", "space_group": "I4mm", "property": "orbital make-up of the electronic states", "method": {"name": "r²SCAN, with Löwdin's projections of the states", "program": "our DFT code", "known_error": "In our tests on 61 crystals, our DFT code and VASP agreed within 0.05 eV on a centre and 1 point on a share nine times in ten, but another choice of orbitals often changes a share by 10 to 60% of itself, and typically moves a centre by 0.1 eV, or by 0.3 for an early metal's d and 0.7 for a metal's p."}, "notes": ["Our DFT code projects the states on free atoms' orbitals, made orthogonal by Löwdin's method, and our own script averages over energy, so counts and shares are approximate.", "A shell's centre is the mean energy of the middle 80% of its filled states, over all its element's atoms, and its marks are the means around their 10% and 90% points. Its count includes its share of the bonds, so a formally empty shell has one too.", "Energies are from the Fermi level, and states are counted down to −12 eV, or −17 for Ba 5p, Ge 4s and Ge 4p. A shell may have gaps between its marks, so its centre is a mean and needn't be a level. Weight in a distant band can pull a mark far out, and the centre too.", "Densities of states are of both spins, and are converged to about 5%, except beside narrow peaks and in dips. Those at the Fermi level are averaged over about 0.1 eV, so beside a steep edge they take in its tail.", "The rest of the states lies in shells that aren't named, such as most elements' outer s, or in no orbital, as between the atoms. Most metals' empty p shells aren't projected on, so their neighbours' counts and shares take in part of that weight.", "The empty d shell of Ba is projected on for the shares, and not for the counts.", "The d shell of Ba is wide enough to take in part of the neighbours' states, so its weight at the Fermi level can be too high.", "These states are calculated without spin–orbit coupling, which would split Ba 5p."], "structure": {"cell": {"a": 4.47, "c": 10.144}, "sites": [["Ba", "2a", 0, 0, 0], ["Ni", "2a", 0, 0, 0.3473], ["Ge", "2a", 0, 0, 0.5929], ["Ge", "4b", 0, 0.5, 0.2506]], "relaxed_in": "r²SCAN", "starting_structure": "a calculated one, made by putting other elements into a structure from the Materials Project or the Crystallography Open Database and relaxing it with the learned potential PET-OMat"}, "values": {"filled_shells": {"Ba 5p": {"electrons_per_atom": 5.9, "centre_eV": -13.26, "lower_mark_eV": -13.6, "upper_mark_eV": -11.0}, "Ni 3d": {"electrons_per_atom": 8.9, "centre_eV": -1.89, "lower_mark_eV": -3.1, "upper_mark_eV": -1.0}, "Ge 4s": {"electrons_per_atom": 1.6, "centre_eV": -8.21, "lower_mark_eV": -11.2, "upper_mark_eV": -3.7}, "Ge 4p": {"electrons_per_atom": 2.9, "centre_eV": -3.07, "lower_mark_eV": -8.8, "upper_mark_eV": -0.7}}, "states_at_the_fermi_level_per_eV_per_atom": 0.35, "mean_states_per_eV_per_atom_in_ranges_from_the_fermi_level": {"−1.5 to 0 eV": 0.65, "−0.3 to 0 eV": 0.37, "0 to 0.3 eV": 0.37, "0 to 1.5 eV": 0.26}, "shares_at_the_fermi_level_percent": {"Ge 4p": 52, "Ni 3d": 25, "Ba 5d": 10, "Ge 4s": 7, "the rest": 5}, "states_at_the_fermi_level_per_eV_per_atom_of_its_element": {"Ba 5d": 0.18, "Ni 3d": 0.45, "Ge 4s": 0.042, "Ge 4p": 0.3}}, "ground_state": {"method": "r²SCAN", "program": "our DFT code", "energy_above_hull_meV_per_atom": 42, "magnetic_order": "none"}, "notes_on_the_results": {"notes": ["Within 1.5 eV of the Fermi level the density of states, per eV and atom and averaged over about 0.1 eV, is highest (1.41) at the lower end of that range. Within 1.5 eV of the Fermi level it is lowest (0.14) at +1.00 eV."]}, "run_times": {"this_property": ["Our DFT code, r²SCAN single point with density of states, 2 runs (5 atoms, 9×9×9 k-mesh, 16×16×16 k-mesh for the density of states): 34 to 88 s each on 4 vCPUs.", "Of these, the runs added for the analysis of the shells (methods run: r²SCAN) used 5.9 vCPU-minutes.", "Of these, the runs added for the analysis of the Fermi level (methods run: r²SCAN) used 2.3 vCPU-minutes.", "A calculation may also rest on runs that weren't added for it."]}}